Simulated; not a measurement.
{"formula": "BaTiS4", "space_group": "C2/c", "property": "spin–orbit splittings at the band edges", "method": {"name": "r²SCAN with spin–orbit coupling", "program": "dft", "known_error": "In our tests on 11 semiconductors with no atom heavier than tellurium, r²SCAN's split-off energies were typically 5% under the measured ones (in Carrier and Wei, arXiv:cond-mat/0403409), while its gaps are usually too narrow, and its spin splittings have had only one test against measurement (Sakano et al., arXiv:1205.3005)."}, "notes": ["The bands, and so the gap, were made self-consistent with spin–orbit coupling, with no atom moved.", "The crystal has an inversion, which with time reversal keeps every level twofold, so no band's spins are split.", "Coordinates of k are in the reciprocal axes of the conventional cell.", "The remaining notes are on the crystal's structure and ground state.", "The gap in r²SCAN+rVV10 is typically 20 to 30% too narrow, by our tests."], "values": {"r²SCAN_gap_without_the_coupling_eV": 1.58, "r²SCAN_gap_with_the_coupling_eV": 1.58, "valence_top_at": "near k = (0, 0.83, 0)", "conduction_bottom_at": "near k = (0.44, 0.02, −0.33)", "valence_spin_splitting_meV": 0, "valence_spin_splitting_coefficient_α_eV_Å": 0, "conduction_spin_splitting_meV": 0, "conduction_spin_splitting_coefficient_α_eV_Å": 0}, "structure": {"cell": {"a": 6.986, "b": 16.708, "c": 5.671, "beta": 95.96}, "sites": [["Ba", "4e", 0, 0.1803, 0.25], ["Ti", "4e", 0, 0.4147, 0.25], ["S", "8f", 0.1266, 0.4421, 0.6695], ["S", "8f", 0.2503, 0.3345, 0.2163]], "relaxed_in": "r²SCAN+rVV10", "starting_structure": "a calculated one from the Alexandria database"}, "ground_state": {"method": "r²SCAN+rVV10", "program": "dft", "energy_above_hull_meV_per_atom": 128, "magnetic_order": "none"}, "notes_on_the_results": {"notes": ["Without the coupling, neither edge is a threefold level that lies clear of the other bands, so no split-off energy is given."]}, "run_times": {"this_property": ["r²SCAN single point, 2 runs (12 atoms): 11 s (32 k-points) and 22 s (135 k-points) on 4 vCPUs (Intel Xeon).", "r²SCAN single point with band energies, 2 runs (12 atoms, 32 k-points): 6 s (bands at 60 k-points) and 11 s (bands at 86 k-points) on 16 vCPUs (Intel Xeon).", "r²SCAN+SOC single point with band energies (12 atoms, 32 k-points, with a search for the band edges over many further k-points): 24 s on 16 vCPUs (Intel Xeon).", "Together these used 13 vCPU-minutes."]}}